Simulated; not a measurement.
{"material": "amorphous SiO₂/largely crystalline HfO₂ with an oxide layer of Tl, at 3.6×10¹⁴ cations/cm²", "family": "thinner and thicker dipole layers between amorphous silica and largely crystalline hafnia", "design": {"dopant": "Tl", "codopant": null, "share": 50, "cations": 4}, "added_cations_1e14_per_cm2": {"Tl": 3.63}, "method": "Learned potentials made this structure. NEP89 quenched the two films, and PET-MAD relaxed them, and then, with every mass set to 25 u, melted the middle of the stack at 5000 K, held it at 3200 K for 4.5 ps, cooled it to 1400 K in 9 ps and then to 100 K, and relaxed it. r²SCAN at 500 eV (PAW, Γ point, dipole correction) then relaxed it for up to 12 steps, towards 0.12 eV/Å. Atoms tagged 0 stayed where the potentials put them, and those tagged 2 moved as one body. The undoped stacks' and crystalline oxides' values were calculated beforehand in the DFT code, with the same PAW files. A threshold shift is the vacuum step of a blank, which is the same stack with a layer of HfO₂, less this stack's. The blank's layer has as many cations as this one. What HSE06 adds to the blank is taken from a blank with eight. No cell was tested for whether bonds still join the silica to the hafnia.", "check_against_measurements": "At this dose the method failed its check. With La, Al and Y, mean shifts from the blank were 0.165 V off, where predicting no shift gives 0.166, though the three came out in the measured order. From the stack with no layer, which wasn't the check's zero, they were 0.05 V off. The measured values were interpolated or scaled from other doses, and the other elements and quantities are unchecked at this one. No measured shift was compared for Tl.", "limits": "There is no silicon channel, gate metal or fixed charge, and the layer was put at the interface by hand. The potentials have no explicit long-range electrostatics. PET-MAD's energies favour large dipoles more than r²SCAN's do, so it probably exaggerates differences between layers. The slab's free faces can set its gap. The melt's height is fixed by an assumed volume for each oxide, which the added thickness mostly repeats.", "note": "This is one small glass. Its step scatters from glass to glass by 0.6 to 1.2 V, depending on the layer, so only the mean of many is a prediction. A state's shares are as the DFT code divides it among the atoms, and another division would give other shares.", "zero_of_the_shifts": "The blank only adds HfO₂ to HfO₂, which should shift nothing, yet its vacuum step lies 0.21 ± 0.05 V from that of the stack with no layer, for an unknown cause. So the zero of these shifts is unsure by about that much, and those from the blank were mostly more negative than the measured ones.", "threshold_shift_of_all_cells_V": {"mean": -0.675, "standard_error": 0.078, "cells": 127, "mean_from_the_stack_with_no_layer": -0.463}, "r2SCAN": {"vacuum_step_hafnia_less_silica_eV": -1.508, "slab_gap_eV": 2.972, "highest_filled_state_shares": {"O": 0.58, "Si": 0.03, "Hf": 0.02, "Tl": 0.38}, "lowest_empty_state_shares": {"O": 0.39, "Si": 0.01, "Hf": 0.49, "Tl": 0.12}, "threshold_shift_V": -0.024, "largest_force_left_eV_per_angstrom": 0.075, "dopants": {"Tl": {"effective_coordination_number": 3.59, "oxygen_bond_angstrom": 2.677, "share_of_its_oxygens_on_Si": 0.64, "share_of_its_oxygens_on_Hf": 0.55}}, "Si_O_Si_bridges": 44, "oxygens_on_one_Si": 8, "O_O_bonds": 0}, "structure_from_the_learned_potentials": {"cell_angstrom": [10.5, 10.5, 28.0], "elements": "O O O O O O Si O Si Si Si O O O O O Si Si Si O O O O O O Si Si Si O O O Si O O O O Si O O O O Si O O O O Si Si O O Si Si O O Si O O O O O Si Si Si Si O O O Si O O O Si O O Hf O O Hf Hf Hf O O O Hf O O O O Hf O O O Hf O O Hf O O O O Hf O Hf O O Hf O O O O O O Hf Hf Hf O Hf Hf O O O Hf Hf O Hf O O O Hf O Hf O O O O O O O O Hf Hf O O Hf Tl O Tl Tl O Tl", "tags": "010001100100101110101101100111011110100001101111011100001100000110101010222211121121122122122121222111221222211122111111122211121211212121222211111111", "positions_angstrom": [[2.609, 7.785, 8.35], [4.901, 4.494, 12.961], [5.663, 5.964, 8.566], [4.306, 8.141, 6.401], [8.296, 1.01, 6.238], [8.074, 9.113, 12.428], [8.002, 2.09, 13.933], [8.242, 5.737, 7.562], [5.286, 4.387, 8.5], [0.034, 3.082, 15.222], [10.488, 8.053, 6.515], [6.395, 3.799, 7.491], [3.077, 3.078, 11.73], [2.153, 3.563, 5.781], [4.657, 4.189, 10.047], [1.2, 9.922, 9.509], [3.22, 4.485, 10.803], [8.825, 5.439, 6.075], [1.299, 8.325, 9.154], [3.838, 4.085, 7.838], [4.392, 1.194, 9.98], [3.19, 5.949, 11.595], [0.274, 1.742, 6.071], [7.098, 4.162, 11.185], [3.734, 9.956, 14.565], [6.728, 1.001, 6.568], [0.624, 3.317, 6.316], [3.302, 9.576, 13.076], [7.796, 6.441, 9.878], [9.433, 0.13, 10.753], [6.477, 1.127, 8.196], [5.636, 0.334, 9.351], [9.846, 3.957, 16.53], [6.726, 10.437, 10.5], [5.472, 2.138, 12.073], [6.797, 8.0, 7.585], [0.478, 3.657, 9.498], [1.538, 8.068, 5.997], [9.853, 0.628, 8.266], [2.889, 5.972, 6.326], [6.051, 10.086, 6.144], [2.647, 7.518, 11.768], [0.597, 2.09, 9.992], [4.785, 4.361, 5.421], [3.237, 0.506, 12.252], [1.806, 4.466, 10.002], [4.034, 1.696, 11.497], [0.046, 0.579, 9.696], [9.567, 6.902, 5.777], [9.602, 4.356, 10.069], [8.016, 10.443, 11.564], [8.373, 5.186, 10.846], [9.976, 4.324, 5.746], [4.895, 9.647, 8.466], [7.15, 6.618, 8.379], [6.222, 2.207, 5.584], [1.983, 8.497, 13.016], [1.511, 7.635, 10.602], [7.487, 4.775, 5.312], [0.604, 3.731, 7.87], [3.409, 4.463, 6.304], [5.507, 8.925, 7.147], [6.265, 3.812, 5.87], [6.129, 3.609, 12.415], [4.009, 8.493, 11.942], [0.049, 7.833, 8.167], [9.429, 2.842, 14.081], [2.859, 7.511, 6.766], [8.781, 5.866, 12.217], [9.984, 9.557, 6.166], [7.998, 1.229, 12.57], [9.77, 0.587, 6.659], [9.049, 3.486, 20.674], [2.056, 8.737, 20.681], [7.3, 10.151, 21.159], [3.8, 1.091, 22.688], [10.113, 6.598, 15.23], [3.804, 0.695, 16.301], [1.907, 3.298, 18.605], [5.551, 2.238, 22.262], [9.835, 7.088, 18.074], [3.78, 4.334, 18.96], [3.805, 8.782, 22.639], [0.558, 0.58, 17.406], [1.285, 3.827, 14.513], [2.053, 6.015, 20.871], [7.302, 6.342, 22.683], [2.133, 9.849, 16.9], [7.301, 4.901, 21.158], [2.052, 3.487, 20.676], [7.01, 3.351, 13.751], [5.555, 3.484, 20.675], [3.801, 10.15, 21.162], [1.96, 7.062, 17.262], [9.051, 8.735, 20.677], [3.339, 3.936, 14.186], [0.303, 6.342, 22.685], [5.55, 0.764, 20.873], [7.302, 1.092, 22.684], [0.297, 4.703, 19.029], [0.338, 5.935, 16.861], [1.988, 4.508, 17.061], [9.051, 2.239, 22.259], [3.803, 3.533, 22.633], [4.131, 7.368, 18.33], [2.054, 7.486, 22.263], [2.052, 0.765, 20.873], [0.301, 1.093, 22.686], [3.804, 6.34, 22.684], [3.809, 9.866, 19.063], [5.286, 1.827, 17.382], [2.477, 1.672, 17.647], [0.302, 10.152, 21.162], [3.802, 4.901, 21.157], [8.875, 8.697, 18.54], [9.079, 10.228, 17.182], [5.767, 3.502, 18.447], [3.646, 5.698, 17.186], [7.424, 4.649, 19.05], [0.4, 1.611, 15.754], [5.498, 4.844, 17.089], [5.552, 7.487, 22.259], [2.052, 2.238, 22.261], [0.301, 8.783, 22.637], [5.573, 8.751, 18.52], [7.195, 10.087, 19.031], [7.583, 1.232, 15.242], [9.052, 0.762, 20.871], [2.296, 8.627, 18.498], [5.55, 8.736, 20.674], [7.107, 0.688, 17.078], [7.196, 7.746, 17.95], [5.552, 6.013, 20.869], [0.103, 2.114, 18.655], [7.299, 8.784, 22.634], [5.488, 9.897, 16.824], [7.302, 3.535, 22.635], [7.626, 2.314, 18.115], [0.299, 3.534, 22.632], [0.302, 4.902, 21.158], [9.052, 7.487, 22.262], [9.053, 6.014, 20.871], [0.43, 9.645, 18.986], [9.117, 3.576, 18.553], [7.314, 6.143, 15.756], [3.769, 2.291, 15.098], [0.39, 5.913, 13.082], [9.888, 9.104, 14.227], [3.624, 5.543, 15.225], [6.59, 7.29, 12.541]]}, "structure_after_r2SCAN": {"cell_angstrom": [10.5, 10.5, 28.0], "elements": "O O O O O O Si O Si Si Si O O O O O Si Si Si O O O O O O Si Si Si O O O Si O O O O Si O O O O Si O O O O Si Si O O Si Si O O Si O O O O O Si Si Si Si O O O Si O O O Si O O Hf O O Hf Hf Hf O O O Hf O O O O Hf O O O Hf O O Hf O O O O Hf O Hf O O Hf O O O O O O Hf Hf Hf O Hf Hf O O O Hf Hf O Hf O O O Hf O Hf O O O O O O O O Hf Hf O O Hf Tl O Tl Tl O Tl", "tags": "010001100100101110101101100111011110100001101111011100001100000110101010222211121121122122122121222111221222211122111111122211121211212121222211111111", "positions_angstrom": [[2.609, 7.785, 8.35], [5.27, 4.352, 12.825], [5.663, 5.964, 8.566], [4.306, 8.141, 6.401], [8.296, 1.01, 6.238], [8.06, 9.007, 12.395], [8.449, 1.904, 13.675], [8.242, 5.737, 7.562], [5.286, 4.387, 8.5], [0.6, 2.662, 14.904], [10.488, 8.053, 6.515], [6.395, 3.799, 7.491], [3.303, 2.98, 11.795], [2.153, 3.563, 5.781], [4.771, 4.064, 10.029], [1.3, 9.912, 9.434], [3.356, 4.349, 10.803], [8.825, 5.439, 6.075], [1.31, 8.305, 9.149], [3.838, 4.085, 7.838], [4.474, 1.158, 9.975], [3.353, 5.859, 11.493], [0.274, 1.742, 6.071], [7.311, 3.994, 11.029], [4.501, 9.62, 14.217], [6.728, 1.001, 6.568], [0.624, 3.317, 6.316], [3.72, 9.381, 12.853], [7.811, 6.422, 9.871], [9.553, -0.215, 10.646], [6.477, 1.127, 8.196], [5.689, 0.285, 9.332], [10.52, 3.517, 16.242], [6.81, 10.315, 10.409], [5.7, 1.971, 12.044], [6.797, 8.0, 7.585], [0.547, 3.596, 9.494], [1.538, 8.068, 5.997], [9.853, 0.628, 8.266], [2.889, 5.972, 6.326], [6.051, 10.086, 6.144], [2.887, 7.438, 11.577], [0.562, 2.028, 10.016], [4.785, 4.361, 5.421], [3.433, 0.382, 12.244], [1.946, 4.267, 10.014], [4.225, 1.594, 11.512], [0.093, 0.501, 9.66], [9.567, 6.902, 5.777], [9.748, 4.419, 10.045], [8.113, 10.262, 11.439], [8.457, 5.176, 10.792], [9.976, 4.324, 5.746], [4.895, 9.647, 8.466], [7.15, 6.618, 8.379], [6.222, 2.207, 5.584], [2.438, 8.272, 12.972], [1.58, 7.6, 10.599], [7.487, 4.775, 5.312], [0.604, 3.731, 7.87], [3.409, 4.463, 6.304], [5.507, 8.925, 7.147], [6.265, 3.812, 5.87], [6.455, 3.418, 12.306], [4.229, 8.438, 11.519], [0.049, 7.833, 8.167], [9.922, 2.588, 13.797], [2.859, 7.511, 6.766], [8.806, 5.813, 12.201], [9.984, 9.557, 6.166], [8.262, 1.156, 12.272], [9.77, 0.587, 6.659], [9.892, 2.951, 20.322], [2.899, 8.202, 20.328], [8.142, 9.615, 20.807], [4.642, 0.556, 22.336], [10.814, 6.21, 15.041], [4.6, 0.269, 15.987], [2.704, 2.78, 18.254], [6.394, 1.703, 21.91], [10.624, 6.538, 17.835], [4.594, 3.814, 18.636], [4.647, 8.247, 22.287], [1.322, 0.087, 16.987], [1.819, 3.488, 14.252], [2.895, 5.48, 20.519], [8.145, 5.806, 22.331], [2.914, 9.352, 16.513], [8.143, 4.365, 20.805], [2.894, 2.952, 20.324], [7.432, 3.168, 13.597], [6.397, 2.949, 20.323], [4.643, 9.615, 20.81], [2.727, 6.535, 17.102], [9.893, 8.2, 20.325], [3.851, 3.625, 14.12], [1.145, 5.806, 22.333], [6.392, 0.228, 20.521], [8.144, 0.557, 22.331], [1.134, 4.165, 18.68], [1.126, 5.448, 16.575], [2.816, 3.964, 16.694], [9.893, 1.703, 21.906], [4.645, 2.998, 22.281], [4.959, 6.918, 18.0], [2.896, 6.951, 21.911], [2.894, 0.23, 20.52], [1.143, 0.558, 22.334], [4.646, 5.804, 22.332], [4.648, 9.406, 18.706], [6.081, 1.328, 17.079], [3.22, 1.151, 17.278], [1.144, 9.616, 20.809], [4.644, 4.365, 20.805], [9.692, 8.18, 18.173], [9.862, 9.691, 16.76], [6.582, 3.012, 18.1], [4.455, 5.238, 16.948], [8.233, 4.151, 18.707], [0.988, 1.17, 15.363], [6.273, 4.333, 16.735], [6.395, 6.952, 21.907], [2.894, 1.702, 21.909], [1.143, 8.248, 22.284], [6.412, 8.271, 18.158], [8.035, 9.588, 18.685], [8.196, 0.934, 14.938], [9.894, 0.227, 20.519], [3.113, 8.187, 18.149], [6.392, 8.2, 20.322], [7.91, 0.201, 16.74], [8.014, 7.259, 17.585], [6.395, 5.477, 20.516], [0.893, 1.602, 18.254], [8.141, 8.248, 22.281], [6.316, 9.414, 16.464], [8.144, 2.999, 22.283], [8.426, 1.807, 17.795], [1.141, 2.999, 22.28], [1.144, 4.367, 20.806], [9.894, 6.952, 21.91], [9.895, 5.479, 20.519], [1.243, 9.183, 18.614], [9.906, 3.068, 18.225], [8.108, 5.628, 15.298], [4.429, 1.94, 14.891], [0.577, 5.441, 12.779], [10.185, 8.699, 13.805], [4.264, 5.301, 15.023], [6.575, 7.198, 12.756]]}, "run_times": ["melt and quench of 2 cells with the learned potential PET-MAD, 64 runs (150 atoms): 1,851 to 4,333 s each on 4 vCPUs (AMD EPYC, Intel Xeon).", "r²SCAN relaxation, 127 runs (150 atoms): 107 to 1,980 s each on 16 vCPUs (AMD EPYC, Intel Xeon).", "HSE06 single point, 4 runs (150 atoms): 478 to 861 s each on 16 vCPUs (AMD EPYC, Intel Xeon)."]}